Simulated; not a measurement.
{"material": "amorphous Si₅₄Mg₄₀Ti₆ oxynitride with 25% N", "family": "silicate, aluminate and oxynitride glasses", "design": {"Al": 0, "Mg": 40, "Sr": 0, "La": 0, "Y": 0, "Sc": 0, "Ta": 0, "Ti": 6, "nitrogen": 25}, "nominal_atomic_percent": {"Si": 22.29, "Mg": 16.51, "Ti": 2.48, "O": 44.04, "N": 14.68}, "method": "A learned potential (a NEP fitted to r²SCAN) cooled 16 melts of about 398 atoms from 3951 K at 7 K/ps in LAMMPS. Anions were kept from pairing in the melts, and any percentage of N in the name is of the anions. The densities and neighbours are the potential's, at 300 K, over the 16 that stayed amorphous. The mean coordination counts the anions around a cation, which lie within 2.7 Å of Mg, 2.1 Å of Si and 2.55 Å of Ti, or 0.1 Å more for nitrogen. The neighbours are counted in the same way. The rest are means over small cells, which the potential quenched faster. r²SCAN in the DFT code relaxed the atoms without spin, in a cell whose volume the potential had set, and HSE06 was run on the result. A gap lies between a cell's highest filled and lowest empty levels at Γ, so tail and defect states count. The formation energy is from the elements' crystals and O₂ and N₂ molecules, with no correction. The quench is many orders of magnitude faster than any real melt's, and the glass has no hydrogen or pores, so a deposited film may be denser or lighter. This composition may crystallise, unmix or lose nitrogen when it is really melted.", "check_against_measurements": {"summary": "This method's density was compared with 56 measurements on bulk silicate, aluminate and oxynitride glasses, of which 23 were new after the potential's last refit. It was 4% low on average and 11% low at worst, in the only glass with Ta, and a change between two glasses was off by 3.7% (root mean square). Only one glass had Ti, and every one with nitrogen also had Mg, Sr, Sc, Y or La. The number density is the same quantity over the known mean mass, so it has the same errors. No deposited film was compared, and nor was any gap, formation energy or coordination number.", "properties": {"density": {"bar": "met", "least_change_taken_as_resolved": "8%"}, "number density": {"bar": "met", "least_change_taken_as_resolved": "8%"}}}, "density_g_per_cm3": {"mean": 2.787, "standard_error": 0.01}, "atoms_per_nm3": {"mean": 81.615, "standard_error": 0.287}, "mean_coordination": {"mean": 4.369, "standard_error": 0.012}, "formation_energy_ev_per_atom": {"mean": -2.427, "standard_error": 0.007}, "r2scan_gap_ev": {"mean": 2.591, "standard_error": 0.125}, "hse06_gap_ev": {"mean": 3.76, "standard_error": 0.123}, "each_glass_density_g_per_cm3": [2.77, 2.845, 2.788, 2.776, 2.792, 2.767, 2.75, 2.85, 2.767, 2.781, 2.855, 2.733, 2.769, 2.735, 2.783, 2.828], "neighbours": {"Mg": {"O": {"number": 3.88, "distance_angstrom": 2.095}, "N": {"number": 0.892, "distance_angstrom": 2.212}}, "Si": {"O": {"number": 2.588, "distance_angstrom": 1.647}, "N": {"number": 1.417, "distance_angstrom": 1.72}}, "Ti": {"O": {"number": 3.259, "distance_angstrom": 1.968}, "N": {"number": 1.703, "distance_angstrom": 2.007}}}, "small_cells": {"asked": 6, "relaxed": 6, "with_hse06": 6, "whose_relaxation_ended_early": 0, "with_crystalline_order": 0}, "run_times": ["a learned potential's quench at 7 K/ps in LAMMPS, 4 melts to a run, 4 runs (395 to 397 atoms): 3,878 to 3,921 s each on 4 vCPUs (AMD EPYC).", "a learned potential's quench of 6 small cells in LAMMPS (80 atoms): 218 s on 4 vCPUs (AMD EPYC).", "r²SCAN relaxation, 6 runs (80 to 82 atoms): 19 to 42 s each on 16 vCPUs (AMD EPYC, Intel Xeon).", "r²SCAN single point, 6 runs (80 to 82 atoms): 6 to 24 s each on 16 vCPUs (AMD EPYC, Intel Xeon).", "HSE06 single point, 6 runs (80 to 82 atoms): 14 to 31 s each on 16 vCPUs (AMD EPYC, Intel Xeon)."]}